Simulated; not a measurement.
{"material": "amorphous SiO₂/largely crystalline HfO₂ with an oxide layer of Tm, at 10.9×10¹⁴ cations/cm²", "family": "thinner and thicker dipole layers between amorphous silica and largely crystalline hafnia", "design": {"dopant": "Tm", "codopant": null, "share": 50, "cations": 12}, "added_cations_1e14_per_cm2": {"Tm": 10.88}, "method": "Learned potentials made this structure. NEP89 quenched the two films, and PET-MAD relaxed them, and then, with every mass set to 25 u, melted the middle of the stack at 5000 K, held it at 3200 K for 4.5 ps, cooled it to 1400 K in 9 ps and then to 100 K, and relaxed it. r²SCAN in our DFT code at 500 eV (PAW, Γ point, dipole correction) then relaxed it for up to 12 steps, towards 0.12 eV/Å. Atoms tagged 0 stayed where the potentials put them, and those tagged 2 moved as one body. The undoped stacks' and crystalline oxides' values were calculated beforehand in our DFT code, with the same PAW files. A threshold shift is the vacuum step of a blank, which is the same stack with a layer of HfO₂, less this stack's. The learned potential is poor for open 4f shells, so it melted Lu in place of Tm, and only the DFT relaxation tells the two apart. There Tm is trivalent, with its 4f electrons held in the core, so their levels are left out of the gap. The blank's layer has as many cations as this one. What HSE06 adds to the blank is taken from a blank with eight. No cell was tested for whether bonds still join the silica to the hafnia.", "check_against_measurements": "At this dose the method failed its check. With La, Al and Y, mean shifts from the blank were 0.37 V off, where predicting no shift gives 0.29, though the three came out in the measured order. From the stack with no layer, which wasn't the check's zero, they were 0.20 V off. The measured values were interpolated or scaled from other doses, and the other elements and quantities are unchecked at this one. No measured shift was compared for Tm.", "limits": "There is no silicon channel, gate metal or fixed charge, and the layer was put at the interface by hand. The potentials have no explicit long-range electrostatics. PET-MAD's energies favour large dipoles more than r²SCAN's do, so it probably exaggerates differences between layers. The slab's free faces can set its gap. The melt's height is fixed by an assumed volume for each oxide, which the added thickness mostly repeats.", "note": "This is one small glass. Its step scatters from glass to glass by 0.6 to 1.2 V, depending on the layer, so only the mean of many is a prediction. A state's shares are as our DFT code divides it among the atoms, and another division would give other shares.", "caution": "Some of these results are doubtful; see the notes after them.", "zero_of_the_shifts": "The blank only adds HfO₂ to HfO₂, which should shift nothing, yet its vacuum step lies 0.41 ± 0.05 V from that of the stack with no layer, for an unknown cause. So the zero of these shifts is unsure by about that much, and those from the blank were mostly more negative than the measured ones. This layer's mean shift is negative from the blank and positive from the stack with no layer, so the calculation doesn't show which way it moves a threshold.", "threshold_shift_of_all_cells_V": {"mean": -0.392, "standard_error": 0.08, "cells": 128, "mean_from_the_stack_with_no_layer": 0.018}, "r2SCAN": {"vacuum_step_hafnia_less_silica_eV": -0.73, "slab_gap_eV": 3.878, "highest_filled_state_shares": {"O": 0.95, "Si": 0.0, "Hf": 0.01, "Tm": 0.04}, "lowest_empty_state_shares": {"O": 0.39, "Si": 0.0, "Hf": 0.61, "Tm": 0.0}, "threshold_shift_V": -0.795, "largest_force_left_eV_per_angstrom": 0.093, "dopants": {"Tm": {"effective_coordination_number": 5.3, "oxygen_bond_angstrom": 2.215, "share_of_its_oxygens_on_Si": 0.39, "share_of_its_oxygens_on_Hf": 0.47}}, "Si_O_Si_bridges": 42, "oxygens_on_one_Si": 12, "O_O_bonds": 0}, "structure_from_the_learned_potentials": {"cell_angstrom": [10.5, 10.5, 30.0], "elements": "O O Si Si O O O O O Si O O O Si Si Si O O Si O Si O O Si O Si O Si O O O O O O O Si Si O Si O Si Si Si O O O Si Si O Si O O O O Si O O Si O O O O O O Si O O O O O Si O Hf O O O O Hf Hf Hf O O O O O Hf O Hf O Hf O O O O Hf Hf O O Hf O O O Hf Hf Hf O O O O Hf O O Hf O O Hf Hf O O O O O O O O Hf O Hf O O O O Hf O O O Hf Hf O Hf O O Hf O Tm O O O O Tm O Tm O O O Tm Tm O Tm O O O O O O Tm Tm Tm Tm O O O Tm Tm", "tags": "010111000101001111101011001110110110000000100001010000011011101101010011221212221111212121112222121211121222112221121122122111121112122122211212111111111111111111111111111111", "positions_angstrom": [[4.548, 9.423, 6.073], [9.806, 3.428, 9.179], [1.286, 8.733, 8.682], [0.269, 2.163, 9.595], [9.713, 0.261, 16.592], [3.877, 2.42, 10.774], [8.358, 1.677, 8.244], [8.595, 7.397, 7.537], [8.01, 4.345, 7.349], [4.468, 5.3, 9.718], [7.079, 8.586, 5.584], [10.016, 0.967, 10.364], [4.397, 6.359, 8.46], [4.321, 5.8, 6.964], [3.017, 9.108, 16.556], [2.478, 0.11, 14.122], [9.08, 8.996, 9.908], [9.873, 6.077, 12.299], [8.518, 5.925, 11.544], [0.946, 1.65, 8.226], [9.327, 7.551, 9.037], [2.76, 8.645, 7.995], [5.954, 1.403, 9.498], [1.149, 3.788, 13.762], [8.089, 6.135, 5.357], [7.242, 4.876, 6.004], [5.315, 5.77, 10.992], [4.698, 2.439, 9.369], [1.029, 0.664, 14.561], [6.336, 0.711, 5.102], [2.617, 9.166, 14.957], [2.996, 4.83, 10.255], [6.229, 2.314, 7.141], [2.524, 7.742, 17.249], [2.463, 3.727, 12.684], [0.662, 1.818, 6.615], [0.393, 9.435, 6.008], [3.767, 2.085, 8.075], [6.037, 2.273, 5.543], [2.039, 2.406, 6.039], [8.977, 3.139, 7.812], [6.831, 1.205, 8.142], [1.642, 9.201, 11.697], [0.237, 0.528, 5.709], [6.647, 10.227, 7.52], [4.456, 2.57, 5.402], [3.451, 2.866, 6.658], [9.433, 10.128, 11.088], [1.895, 8.942, 5.566], [2.662, 3.471, 11.089], [9.952, 2.892, 6.53], [6.951, 3.549, 5.032], [3.434, 4.455, 6.94], [9.718, 8.455, 5.414], [8.378, 7.651, 5.95], [5.235, 3.96, 9.177], [1.313, 2.786, 10.612], [3.227, 8.516, 6.421], [0.015, 9.398, 12.102], [7.237, 6.537, 12.42], [2.484, 10.335, 12.497], [3.613, 6.975, 6.093], [7.101, 9.412, 15.207], [5.596, 4.248, 13.218], [6.135, 9.835, 6.023], [8.64, 6.421, 9.988], [0.512, 7.299, 8.859], [7.729, 4.374, 11.621], [0.296, 9.447, 7.621], [5.799, 5.492, 6.398], [6.288, 5.205, 12.17], [1.599, 9.475, 10.086], [1.424, 0.118, 23.439], [5.259, 8.873, 22.959], [0.852, 8.841, 19.175], [0.055, 0.122, 24.911], [8.266, 7.404, 17.508], [9.261, 1.868, 24.539], [1.423, 7.119, 23.437], [9.261, 8.867, 24.541], [6.433, 3.673, 21.355], [6.069, 0.166, 20.97], [1.126, 7.146, 21.278], [8.946, 5.35, 19.163], [5.304, 7.122, 24.918], [5.358, 4.414, 17.34], [8.116, 0.118, 24.967], [10.368, 5.35, 20.814], [2.536, 1.868, 23.155], [7.613, 3.707, 19.608], [1.112, 3.537, 21.264], [3.342, 1.563, 19.894], [0.056, 7.121, 24.912], [8.115, 3.619, 24.966], [4.008, 8.867, 24.542], [6.672, 7.119, 23.444], [5.748, 2.778, 19.141], [0.008, 5.374, 22.954], [7.763, 7.103, 19.565], [7.784, 1.869, 23.155], [4.625, 9.334, 16.623], [9.008, 0.131, 21.106], [5.005, 5.333, 20.776], [1.423, 3.619, 23.438], [2.064, 0.091, 19.391], [8.115, 7.118, 24.968], [5.304, 0.12, 24.916], [7.784, 5.37, 23.154], [3.49, 9.24, 19.804], [2.393, 3.531, 19.566], [7.786, 8.868, 23.155], [5.304, 3.62, 24.918], [4.008, 5.368, 24.544], [3.821, 3.728, 21.147], [8.484, 1.841, 19.267], [4.009, 1.867, 24.544], [7.532, 10.499, 19.435], [3.927, 6.994, 20.887], [0.009, 8.873, 22.955], [5.258, 5.373, 22.96], [6.398, 5.479, 19.284], [0.055, 3.62, 24.91], [2.863, 3.619, 24.966], [1.096, 5.301, 14.364], [9.122, 3.641, 21.028], [5.008, 2.102, 20.83], [3.873, 5.027, 18.927], [6.673, 0.118, 23.444], [0.761, 1.72, 19.202], [6.455, 7.116, 21.298], [6.914, 0.408, 17.593], [2.864, 0.118, 24.966], [10.207, 8.878, 20.882], [0.008, 1.873, 22.953], [2.537, 8.869, 23.151], [1.123, 0.056, 21.265], [9.26, 5.368, 24.54], [6.672, 3.619, 23.444], [5.257, 1.874, 22.96], [10.094, 1.845, 20.846], [7.866, 1.662, 14.683], [2.863, 7.118, 24.965], [5.088, 8.672, 20.813], [2.536, 5.369, 23.153], [4.128, 3.332, 14.568], [3.808, 1.013, 14.508], [7.459, 3.77, 17.554], [5.423, 2.702, 16.128], [2.002, 7.757, 12.211], [8.414, 2.442, 12.815], [2.25, 10.406, 17.303], [0.985, 1.705, 16.515], [10.008, 3.374, 16.573], [10.013, 8.336, 15.004], [9.144, 7.084, 21.027], [9.034, 10.137, 14.555], [6.395, 8.031, 16.644], [0.18, 6.327, 16.93], [5.7, 0.536, 15.737], [8.437, 0.306, 12.202], [1.911, 3.114, 15.039], [1.257, 5.271, 19.34], [2.263, 3.148, 17.637], [3.861, 4.864, 16.017], [8.81, 8.962, 19.304], [8.809, 5.333, 16.944], [8.346, 1.968, 16.818], [2.381, 7.174, 19.395], [1.745, 4.915, 16.52], [10.296, 3.143, 13.205], [6.371, 5.91, 16.46], [6.263, 8.583, 19.14], [0.548, 7.159, 13.585], [10.209, 8.387, 17.158]]}, "structure_after_r2SCAN": {"cell_angstrom": [10.5, 10.5, 30.0], "elements": "O O Si Si O O O O O Si O O O Si Si Si O O Si O Si O O Si O Si O Si O O O O O O O Si Si O Si O Si Si Si O O O Si Si O Si O O O O Si O O Si O O O O O O Si O O O O O Si O Hf O O O O Hf Hf Hf O O O O O Hf O Hf O Hf O O O O Hf Hf O O Hf O O O Hf Hf Hf O O O O Hf O O Hf O O Hf Hf O O O O O O O O Hf O Hf O O O O Hf O O O Hf Hf O Hf O O Hf O Tm O O O O Tm O Tm O O O Tm Tm O Tm O O O O O O Tm Tm Tm Tm O O O Tm Tm", "tags": "010111000101001111101011001110110110000000100001010000011011101101010011221212221111212121112222121211121222112221121122122111121112122122211212111111111111111111111111111111", "positions_angstrom": [[4.548, 9.423, 6.073], [9.813, 3.451, 9.16], [1.286, 8.733, 8.682], [0.282, 2.197, 9.583], [9.919, 0.146, 16.384], [3.903, 2.435, 10.753], [8.358, 1.677, 8.244], [8.595, 7.397, 7.537], [8.01, 4.345, 7.349], [4.53, 5.303, 9.706], [7.079, 8.586, 5.584], [10.01, 1.035, 10.378], [4.397, 6.359, 8.46], [4.321, 5.8, 6.964], [3.283, 8.934, 16.276], [2.66, -0.013, 13.946], [9.122, 9.02, 9.844], [10.015, 6.046, 12.232], [8.651, 5.879, 11.502], [0.946, 1.65, 8.226], [9.344, 7.562, 9.02], [2.76, 8.645, 7.995], [5.965, 1.406, 9.496], [1.199, 3.656, 13.693], [8.089, 6.135, 5.357], [7.242, 4.876, 6.004], [5.424, 5.749, 10.96], [4.717, 2.445, 9.354], [1.213, 0.514, 14.402], [6.336, 0.711, 5.102], [2.806, 8.988, 14.688], [3.053, 4.861, 10.231], [6.229, 2.314, 7.141], [2.915, 7.534, 16.966], [2.515, 3.746, 12.615], [0.662, 1.818, 6.615], [0.393, 9.435, 6.008], [3.767, 2.085, 8.075], [6.037, 2.273, 5.543], [2.039, 2.406, 6.039], [8.977, 3.139, 7.812], [6.831, 1.205, 8.142], [1.692, 9.205, 11.588], [0.237, 0.528, 5.709], [6.647, 10.227, 7.52], [4.456, 2.57, 5.402], [3.451, 2.866, 6.658], [9.474, 10.131, 11.021], [1.895, 8.942, 5.566], [2.698, 3.5, 11.034], [9.952, 2.892, 6.53], [6.951, 3.549, 5.032], [3.434, 4.455, 6.94], [9.718, 8.455, 5.414], [8.378, 7.651, 5.95], [5.27, 3.958, 9.141], [1.351, 2.836, 10.548], [3.227, 8.516, 6.421], [0.08, 9.453, 12.055], [7.367, 6.39, 12.436], [2.635, 10.289, 12.317], [3.613, 6.975, 6.093], [7.352, 9.298, 14.93], [5.832, 3.967, 12.993], [6.135, 9.835, 6.023], [8.665, 6.449, 9.973], [0.512, 7.299, 8.859], [7.883, 4.332, 11.417], [0.296, 9.447, 7.621], [5.799, 5.492, 6.398], [6.443, 5.081, 12.046], [1.562, 9.577, 10.01], [1.661, -0.032, 23.112], [5.495, 8.723, 22.633], [1.123, 8.683, 18.881], [0.292, -0.028, 24.585], [8.444, 7.262, 17.207], [9.498, 1.718, 24.212], [1.66, 6.968, 23.111], [9.498, 8.717, 24.215], [6.699, 3.537, 21.034], [6.323, 0.028, 20.664], [1.375, 6.976, 20.951], [9.187, 5.226, 18.86], [5.541, 6.971, 24.591], [5.588, 4.295, 17.034], [8.352, -0.032, 24.64], [10.611, 5.205, 20.475], [2.772, 1.718, 22.828], [7.865, 3.6, 19.297], [1.357, 3.376, 20.942], [3.588, 1.402, 19.646], [0.293, 6.971, 24.585], [8.352, 3.469, 24.639], [4.245, 8.717, 24.216], [6.909, 6.969, 23.117], [5.952, 2.709, 18.823], [0.245, 5.224, 22.628], [7.999, 6.96, 19.252], [8.02, 1.719, 22.828], [4.876, 9.219, 16.281], [9.25, -0.026, 20.784], [5.259, 5.196, 20.464], [1.66, 3.469, 23.111], [2.332, -0.074, 19.112], [8.352, 6.968, 24.642], [5.541, -0.03, 24.589], [8.021, 5.22, 22.828], [3.755, 9.081, 19.494], [2.687, 3.39, 19.311], [8.023, 8.718, 22.829], [5.541, 3.47, 24.591], [4.244, 5.218, 24.217], [4.093, 3.579, 20.862], [8.696, 1.713, 18.985], [4.245, 1.717, 24.218], [7.77, 10.337, 19.126], [4.187, 6.855, 20.6], [0.246, 8.723, 22.628], [5.494, 5.223, 22.634], [6.631, 5.37, 18.955], [0.292, 3.47, 24.583], [3.1, 3.469, 24.639], [1.077, 5.14, 14.335], [9.381, 3.505, 20.705], [5.276, 1.957, 20.502], [4.091, 4.939, 18.656], [6.91, -0.032, 23.117], [0.979, 1.505, 18.859], [6.708, 6.97, 20.982], [7.119, 0.308, 17.326], [3.1, -0.032, 24.64], [10.458, 8.728, 20.566], [0.245, 1.723, 22.626], [2.774, 8.719, 22.825], [1.368, -0.097, 20.957], [9.497, 5.218, 24.213], [6.909, 3.469, 23.117], [5.494, 1.724, 22.633], [10.331, 1.693, 20.511], [7.993, 1.531, 14.513], [3.099, 6.968, 24.638], [5.342, 8.53, 20.505], [2.772, 5.219, 22.826], [4.244, 3.185, 14.361], [3.982, 0.882, 14.328], [7.703, 3.687, 17.255], [5.632, 2.599, 15.852], [2.05, 7.724, 11.963], [8.423, 2.383, 12.662], [2.497, 10.205, 17.033], [1.223, 1.558, 16.374], [10.276, 3.278, 16.414], [10.17, 8.242, 14.815], [9.391, 6.948, 20.708], [9.291, 10.057, 14.299], [6.612, 7.872, 16.292], [0.412, 6.303, 16.748], [5.969, 0.438, 15.444], [8.422, 0.233, 12.094], [2.056, 2.964, 14.884], [1.497, 5.084, 18.983], [2.602, 2.953, 17.408], [4.032, 4.741, 15.764], [9.083, 8.819, 18.969], [9.071, 5.231, 16.591], [8.577, 1.862, 16.598], [2.657, 7.007, 19.09], [1.944, 4.795, 16.424], [10.351, 3.017, 13.11], [6.607, 5.742, 16.084], [6.522, 8.464, 18.846], [0.804, 7.06, 13.538], [10.341, 8.349, 16.97]]}, "notes_on_the_results": {"known_limit": "Where our DFT code holds a lanthanide's 4f shell in the core, it uses pslibrary's PAW files with an added f projector. That projector was set by agreement with VASP, so a repeat in VASP isn't wholly independent. "}, "run_times": ["melt and quench of 2 cells with the learned potential PET-MAD, 64 runs (174 atoms): 3,238 to 5,021 s each on 4 vCPUs (AMD EPYC).", "r²SCAN relaxation in our DFT code, 128 runs (174 atoms): 156 to 1,093 s each on 16 vCPUs (AMD EPYC, Intel Xeon).", "HSE06 single point in our DFT code, 4 runs (174 atoms): 609 to 1,750 s each on 16 vCPUs (AMD EPYC, Intel Xeon)."]}